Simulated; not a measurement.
{"formula": "Sr4BiO(PO4)3", "space_group": "P2_1/m", "property": "band gap under pressure", "method": {"name": "r²SCAN, from cells of slightly less and more volume with the shape and atoms relaxed, at 0 K", "program": "dft", "known_error": "In our tests of r²SCAN on nine mostly stiff crystals without moments, the gap's dE/d ln V was on average 1.0 eV from the measured one and its dE/dP 7 meV per GPa, though a soft crystal's error per GPa can be many times that."}, "notes": ["The slopes leave out spin–orbit coupling, which can change them.", "The remaining notes are on the crystal's structure and ground state.", "With spin–orbit coupling a gap in r²SCAN is usually too narrow, so it needn't be nearer the real one than the gap without."], "caution": "Some of these results are doubtful; see the notes after them.", "values": {"gap_slope_with_pressure_meV_per_GPa": 31.0, "gap_slope_with_log_volume_eV": -2.49, "least_direct_gap_slope_with_log_volume_eV": -2.25, "hydrostatic_bulk_modulus_GPa": 80.1}, "structure": {"cell": {"a": 9.63, "b": 7.27, "c": 9.804, "beta": 119.72}, "sites": [["Sr", "2e", 0.0106, 0.25, 0.2354], ["Sr", "2e", 0.2283, 0.25, 0.9818], ["Sr", "4f", 0.3374, 0.0016, 0.6739], ["Bi", "2e", 0.7638, 0.25, 0.7605], ["P", "2e", 0.3882, 0.25, 0.362], ["P", "2e", 0.63, 0.25, 0.0365], ["P", "2e", 0.965, 0.25, 0.5946], ["O", "2e", 0.1476, 0.25, 0.6726], ["O", "2e", 0.3312, 0.25, 0.4833], ["O", "2e", 0.5228, 0.25, 0.8561], ["O", "2e", 0.5274, 0.25, 0.1177], ["O", "2e", 0.5718, 0.25, 0.4419], ["O", "2e", 0.8846, 0.25, 0.4149], ["O", "2e", 0.9692, 0.25, 0.9688], ["O", "4f", 0.0949, 0.5806, 0.3518], ["O", "4f", 0.2631, 0.577, 0.9072], ["O", "4f", 0.3218, 0.0801, 0.2523]], "relaxed_in": "r²SCAN", "starting_structure": "a calculated one from the Materials Project"}, "ground_state": {"method": "r²SCAN", "program": "dft", "energy_above_hull_meV_per_atom": 7, "band_gap_eV": 4.71, "band_gap_with_spin_orbit_eV": 3.99, "magnetic_order": "none"}, "notes_on_the_results": {"notes": ["With 2% less and more volume (steps of 0.02 in ln V), and the shape and atoms relaxed, the pressure changes by +1.70 and −1.51 GPa, which is a bulk modulus of 80.1 GPa. Each 1% of volume changes a by 0.35%, b by 0.31% and c by 0.32%, and the angles too.", "The r²SCAN gap changes by +51 meV when squeezed and by −49 meV when stretched, so dE/d ln V is −2.49 eV and dE/dP is 31.0 meV per GPa.", "The least direct gap changes by +46 meV when squeezed and by −44 meV when stretched, so its dE/d ln V is −2.25 eV and its dE/dP is 28.1 meV per GPa.", "Its elastic constants didn't settle whether the structure is mechanically stable, and these results are for it with its symmetry kept.", "The remaining notes are on the crystal's structure and ground state.", "The ground state's band edges weren't searched for again with spin–orbit coupling, so its gap with that may be too wide.", "Without spin–orbit coupling, a wide gap in r²SCAN of an oxide of Bi is typically within about 10% of the measured edge of absorption."]}, "run_times": {"this_property": ["r²SCAN relaxation in a fixed cell, 7 runs (42 atoms, 72 k-points): from 41 s (4 steps) to 3.2 min (7 steps) on 16 vCPUs, summing to 10 min.", "r²SCAN single point with band energies, 3 runs (42 atoms, 16 k-points, bands at 44 k-points): 37 to 62 s each on 16 vCPUs (Intel Xeon), summing to 2.5 min.", "Together these used 3.5 vCPU-hours."]}}